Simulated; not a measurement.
{"formula": "Hf3O3N2", "space_group": "Cmcm", "property": "point defect", "of": {"defect": "O vacancy", "site": ["O", "8f", 0, 0.0436, 0.116]}, "method": {"name": "HSE06 supercell at one k-point, with the atoms held where r²SCAN left them after a search in PBEsol, and corrected for its size", "program": "VASP 6.6.1, with our DFT code for the band gap and the permittivities, and pydefect 0.10.1 for the correction", "known_error": "Seven anion vacancies' levels were 0.5 eV from measured ones on average."}, "notes": ["Charges from +2 to −2 were calculated, in a supercell of 80 atoms whose images lie 10.5 Å apart. There, at one mean-value k-point, away from Γ, VASP relaxed eleven defect structures with PBEsol, and then, with r²SCAN, the best at each charge that the defect held. A relaxation stops, often at its first step in the second functional, once it is predicted to gain under 4 meV more in the first or 8 meV in the second, and that gain is counted. One that runs out of steps may have up to 50 meV left. The size correction (after Kumagai and Oba) uses a static permittivity of 12 to 22 by axis. Of two sites it is on the one that is lowest at a charge of +2, by 0.48 eV in PBEsol. Its other charges were started only there, and on another site its levels may differ.", "The remaining notes are on the crystal's structure and ground state.", "The gap in r²SCAN is typically 20 to 30% too narrow, by our tests."], "caution": "Some of these results are doubtful; see the notes after them.", "values": {"host_band_gap_eV": 4.58, "stable_charges": [2, 1, 0, -1], "further_charges_may_be_stable": true, "transition_levels": [{"charges": "+2/+1", "above_valence_band_eV": 2.29, "below_conduction_band_eV": 2.29}, {"charges": "+1/0", "above_valence_band_eV": 2.88, "below_conduction_band_eV": 1.7}, {"charges": "0/-1", "above_valence_band_eV": 4.35, "below_conduction_band_eV": 0.23}]}, "structure": {"cell": {"a": 4.031, "b": 10.51, "c": 10.535}, "sites": [["Hf", "4c", 0, 0.1918, 0.25], ["Hf", "8f", 0, 0.1438, 0.5571], ["O", "4c", 0, 0.7519, 0.25], ["O", "8f", 0, 0.0436, 0.116], ["N", "8f", 0, 0.3008, 0.0789]], "relaxed_in": "r²SCAN", "starting_structure": "a calculated one from the Materials Project"}, "ground_state": {"method": "r²SCAN", "program": "our DFT code", "energy_above_hull_meV_per_atom": 25, "magnetic_order": "none"}, "notes_on_the_results": {"notes": ["VASP then ran HSE06 on five of the defect's structures and on the perfect cell, with the atoms held. Those are the states that were stable in r²SCAN or might become so, and the hybrid hasn't tested any other charge. The valence-band top is the perfect cell's highest level, moved by r²SCAN's step from its k-point to the true top, and the gap of 4.6 eV is HSE06's by our DFT code. These values leave out spin–orbit coupling, which hardly changes the ground state's gap.", "As the Fermi level rises through the gap, the defect's charge goes from +2 to +1, then 0, then −1. (+2/+1) lies 2.29 eV above the valence-band top and 2.29 eV below the conduction-band bottom. (+1/0) lies 2.88 eV above the valence-band top and 1.70 eV below the conduction-band bottom. (0/−1) lies 4.35 eV above the valence-band top and 0.23 eV below the conduction-band bottom.", "Counting from the valence-band top, the study from r²SCAN's energies, in the same gap, has (+2/+1) at 2.15 eV; (+1/0) at 2.81 eV; (0/−1) at 4.21 eV; (−1/−2) at 4.52 eV.", "At a charge of +2, its 3 nearest Hf (at first 2.06 to 2.11 Å away) move about 0.25 Å outwards. At a charge of +1, with one unpaired electron and 72% of the atoms' spin on three Hf, its 3 nearest Hf (at first 2.06 to 2.11 Å away) move about 0.15 Å outwards. At a charge of 0, its 3 nearest Hf (at first 2.06 to 2.11 Å away) move by under 0.05 Å on average. At a charge of −1, with one unpaired electron and 58% of the atoms' spin on two Hf, its 3 nearest Hf (at first 2.06 to 2.11 Å away) move about 0.05 Å inwards.", "The study in r²SCAN has these doubts, which the hybrid hasn't tested. With the Fermi level at the conduction-band bottom, N on O's site and a distant vacancy of N together cost 1.4 eV less, so there this vacancy may turn into such a pair.", "HSE06 often makes so wide a gap too narrow, by a few tenths of an eV or, in the widest, by over 2 eV, so levels may lie further from one edge or both than is given, and one just inside the true gap may be missed.", "The remaining notes are on the crystal's structure and ground state.", "The crystal lies 25 meV per atom above another structure of this formula, one from our own calculations in space group Cmc2_1."]}, "run_times": {"this_property": ["Our DFT code, r²SCAN single point (16 atoms, 48 k-points): 7 s on 4 vCPUs (Intel Xeon).", "Our DFT code, HSE06 single point with band energies (16 atoms, 24 k-points, bands at 3 k-points): 56 s on 16 vCPUs (Intel Xeon).", "Our DFT code, r²SCAN single point with band energies (16 atoms, 96 k-points, bands at 4 k-points): 12 s on 4 vCPUs (Intel Xeon 6975P-C).", "Our DFT code, r²SCAN DFPT Γ-point phonons, permittivity and Born charges with their ground state (16 atoms, 48 k-points, further k-points of its own for the field's response): 60 s on 16 vCPUs (AMD EPYC).", "pydefect, finite-size charge corrections, 17 runs: 1 to 3 s each on 4 vCPUs (AMD EPYC), summing to 41 s.", "Its runs, timed or not, include those on the perfect crystal, and the semilocal search for the defect's structures."]}}